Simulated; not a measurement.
{"formula": "Na5AuO2Se", "space_group": "P4/mmm", "property": "band gap under pressure", "method": {"name": "r²SCAN, from cells of slightly less and more volume with the shape and atoms relaxed, at 0 K", "program": "dft", "known_error": "In our tests of r²SCAN on nine mostly stiff crystals without moments, the gap's dE/d ln V was on average 1.0 eV from the measured one and its dE/dP 7 meV per GPa, though a soft crystal's error per GPa can be many times that."}, "notes": ["The slopes leave out spin–orbit coupling, which can change them.", "The remaining notes are on the crystal's structure and ground state.", "In our tests on compounds of Rh, Ir, Pd, Pt or Au with oxygen or a halogen, the gap in r²SCAN was typically 30 to 50% narrower than HSE06's, which may itself be too wide.", "With spin–orbit coupling a gap in r²SCAN is usually too narrow, so it needn't be nearer the real one than the gap without."], "caution": "Some of these results are doubtful; see the notes after them.", "structure": {"cell": {"a": 4.587, "c": 8.522}, "sites": [["Na", "1a", 0, 0, 0], ["Na", "4i", 0, 0.5, 0.238], ["Au", "1b", 0, 0, 0.5], ["O", "2g", 0, 0, 0.2653], ["Se", "1c", 0.5, 0.5, 0]], "relaxed_in": "r²SCAN", "starting_structure": "a calculated one, made by putting other elements into a structure from the Materials Project or the Crystallography Open Database and relaxing it with the learned potential PET-OMat"}, "values": {"gap_slope_with_pressure_meV_per_GPa": -29.3, "gap_slope_with_log_volume_eV": 1.12, "least_direct_gap_slope_with_log_volume_eV": 0.63, "hydrostatic_bulk_modulus_GPa": 38.2}, "ground_state": {"method": "r²SCAN", "program": "dft", "energy_above_hull_meV_per_atom": 0, "band_gap_eV": 2.1, "band_gap_with_spin_orbit_eV": 1.94, "magnetic_order": "none"}, "notes_on_the_results": {"notes": ["With 2% less and more volume (steps of 0.02 in ln V), and the shape and atoms relaxed, the pressure changes by +0.80 and −0.73 GPa, which is a bulk modulus of 38.2 GPa. Each 1% of volume changes a by 0.40% and c by 0.19%.", "The r²SCAN gap changes by −23 meV when squeezed and by +21 meV when stretched, so dE/d ln V is 1.12 eV and dE/dP is −29.3 meV per GPa.", "The least direct gap changes by −13 meV when squeezed and by +12 meV when stretched, so its dE/d ln V is 0.63 eV and its dE/dP is −16.4 meV per GPa.", "A slope of under 1 eV in the volume is within the method's error, so even its sign is unsure."]}, "run_times": {"this_property": ["r²SCAN relaxation in a fixed cell, 5 runs (9 atoms, 192 k-points): from 16 s (1 step) to 29 s (4 steps) on 4 vCPUs (Intel Xeon), summing to 1.7 min.", "r²SCAN single point with band energies, 3 runs (9 atoms, 75 k-points, bands at 31 k-points): 8 to 11 s each on 4 vCPUs (Intel Xeon), summing to 28 s.", "Together these used 8.7 vCPU-minutes."]}}